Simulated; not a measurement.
{"formula": "LiPbInCl6", "space_group": "P-31c", "property": "Bader charges", "method": {"name": "r²SCAN+rVV10, with Bader's analysis of the density", "program": "our DFT code", "known_error": "In our tests on over 100 crystals, our DFT code's and VASP's mean charges of an element differed by 0.01 e in the median, and by about 0.3 e at most, in perchlorates, where our DFT code's match a calculation with all the electrons."}, "notes": ["A Bader charge is not an oxidation state: in a salt it's usually smaller, and in an alloy it also counts how the atoms share the space.", "Our own script averages the atoms' charges, and gives any maximum of the density on a bond between two like atoms of a non-metal or metalloid to those atoms.", "The values leave out spin–orbit coupling.", "The remaining notes are on the crystal's structure and ground state.", "Without spin–orbit coupling, the gap in r²SCAN+rVV10 of a halide of Tl or Pb is typically about 10% too narrow.", "With spin–orbit coupling a gap in r²SCAN+rVV10 is usually too narrow, so it needn't be nearer the real one than the gap without."], "values": {"mean_charges_e": {"Li": 0.91, "Pb": 1.38, "In": 1.76, "Cl": -0.68}, "mean_basin_volumes_Å3": {"Li": 3.6, "Pb": 24.3, "In": 13.5, "Cl": 31.0}}, "structure": {"cell": {"a": 6.535, "c": 12.336}, "sites": [["Li", "2c", "1/3", "2/3", 0.25], ["Pb", "2b", 0, 0, 0], ["In", "2d", "2/3", "1/3", 0.25], ["Cl", "12i", 0.0016, 0.3643, 0.6337]], "relaxed_in": "r²SCAN+rVV10", "starting_structure": "a calculated one from the Alexandria database"}, "ground_state": {"method": "r²SCAN+rVV10", "program": "our DFT code", "energy_above_hull_meV_per_atom": 20, "magnetic_order": "none"}, "run_times": {"this_property": ["Our DFT code, r²SCAN+rVV10 single point with Bader charges (18 atoms, 108 k-points): 7 s on 16 vCPUs (AMD EPYC)."]}}